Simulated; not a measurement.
{"formula": "Ba2EuSbO6", "space_group": "Fm-3m", "property": "the electronic and static permittivities, Born charges and optical vibrations at Γ", "method": {"name": "the dielectric response, starting from the crystal as relaxed in r²SCAN0", "program": "our DFT code", "run_in": "r²SCAN, with HSE06's ε∞", "as_run": ["A magnet's response isn't set up here in r²SCAN0, so the crystal was relaxed again in r²SCAN. Its cell is then 1.8% larger, and its gap on the k-mesh is 0.43 eV."], "in_general": "Perturbation theory gives the electronic permittivity and, except in most magnets, the Born charges. Where it can't take the ground state's functional, another stands in. Harmonic vibrations give the ions' part. Against measurements, r²SCAN's electronic permittivity was typically 5% off (HSE06's 2%), at worst 31% high or 66% low, and the top frequency 3%. Across 120 crystals, r²SCAN's static permittivity was typically 4% off below 20, and 21% above. Our DFT code gives the electrons' response and force constants. A repeat uses VASP. Our own scripts take slopes where runs give only forces or Berry phases, impose symmetry and sum rules, find the modes, and apply Gonze and Lee's formulas.", "caveats": ["Those differ slightly, which adds to the error of any difference between the runs, and can by itself fail a check."]}, "notes": ["A magnet's response isn't set up here in r²SCAN0, so the crystal was relaxed again in r²SCAN. Its cell is then 1.8% larger, and its gap on the k-mesh is 0.43 eV."], "caution": "Some of these results are doubtful; see the notes after them.", "values": {"electronic_permittivity": "3.88 (in HSE06, on the structure from r²SCAN)", "static_permittivity": null, "refractive_index": "1.97 (in HSE06, on the structure from r²SCAN)", "birefringence": "0 (in HSE06, on the structure from r²SCAN)", "lowest_optical_vibration_at_Γ_in_cm⁻¹": "-70 (in r²SCAN)", "highest_vibration_at_Γ_without_the_longitudinal_shift_in_cm⁻¹": "747 (in r²SCAN)", "highest_vibration_at_Γ_with_the_longitudinal_shift_in_cm⁻¹": 747}, "structure": {"cell": {"a": 8.463}, "sites": [["Ba", "8c", 0.25, 0.25, 0.25], ["Eu", "4a", 0, 0, 0], ["Sb", "4b", 0.5, 0.5, 0.5], ["O", "24e", 0.2671, 0, 0]], "relaxed_in": "r²SCAN0", "starting_structure": "a measured one from the Crystallography Open Database"}, "notes_on_the_results": {"notes": ["Our DFT code calculated the vibrations at Γ and the Born charges in r²SCAN, from the forces and the Berry phases with atoms moved, for the relaxed crystal, in its magnetic order and averaged over that order's domains. Perturbation theory here doesn't take that functional with spin, so the electronic permittivity is HSE06's, on the same structure. In our tests HSE06's electronic permittivity was 5% below the measured one in MnO, but about two fifths above it in EuS.", "Electronic permittivity ε∞, with the ions held: 3.88. Well below the gap and above the vibrations, the mean gives a refractive index of 1.970.", "Born charges in e, as means over directions: Ba +2.72, Eu +4.19, Sb +5.23, O −2.48 (principal values −3.52, −1.95 and −1.95).", "The static permittivity is too unsure to count as a result. A vibration at Γ is imaginary, at 70i cm⁻¹, so in r²SCAN the crystal would distort, unless zero-point motion or heat holds it. The ions' response holds only at a minimum. Moving the atoms along the vibration at 70i cm⁻¹ would lower the space group to I4/m, R-3 or C2/m, or further, depending on how its components are combined. As calculated, the static permittivity would be 25.5.", "Optical vibrations at Γ, without the longitudinal shift, in cm⁻¹: 70i (×3), 93 (×3), 96* (×3), 187* (×3), 221 (×3), 316* (×3), 361 (×3), 515 (×2), 607* (×3), 747. Those marked * are infrared-active. The lowest one's kinetic energy is 100% O, and the highest one's 100% O. With the field that a long polar wave brings, the polar vibrations reach 716 cm⁻¹ at most, so the highest frequency is still the 747 of one that isn't polar.", "For comparison, the crystal was relaxed again and calculated wholly in PBEsol, with a U of 8.8 eV on Eu. Its volume there is 1.0% smaller. That gives a mean electronic permittivity of 4.42 and no firm static one, with the lowest vibration at 98i cm⁻¹."], "on_the_method": {"caveats": ["The static permittivity is too unsure to count as a result. A vibration at Γ is imaginary, at 70i cm⁻¹, so in r²SCAN the crystal would distort, unless zero-point motion or heat holds it.", "Our DFT code calculated the vibrations at Γ and the Born charges in r²SCAN, from the forces and the Berry phases with atoms moved, for the relaxed crystal, in its magnetic order and averaged over that order's domains. Perturbation theory here doesn't take that functional with spin, so the electronic permittivity is HSE06's, on the same structure. In our tests HSE06's electronic permittivity was 5% below the measured one in MnO, but about two fifths above it in EuS."]}}, "run_times": {"this_calculation": ["Our DFT code, r²SCAN relaxation, 2 runs (10 atoms, spin-polarised): 9 s (6×6×6 k-mesh, 2 steps) and 18 s (5×5×5 k-mesh, 6 steps) on 16 vCPUs.", "Our DFT code, r²SCAN single point (10 atoms, 6×6×6 k-mesh, spin-polarised): 12 s on 4 vCPUs (AMD EPYC).", "Our DFT code, r²SCAN single point with band energies (10 atoms, 6×6×6 k-mesh, bands at 102 k-points, spin-polarised): 12 s on 16 vCPUs (Intel Xeon).", "Our DFT code, r²SCAN single point with band energies, 2 runs (10 atoms, 6×6×6 k-mesh, spin-polarised): 12 s (bands at 7 k-points) and 14 s (bands at 27 k-points) on 4 vCPUs (AMD EPYC).", "Our DFT code, r²SCAN finite-difference Γ-point phonons with their ground state (10 atoms, 6×6×6 k-mesh, spin-polarised): 4.2 min on 16 vCPUs (Intel Xeon).", "Our DFT code, r²SCAN single point with Berry-phase polarisation (10 atoms, 6×6×6 k-mesh, spin-polarised): 22 s on 4 vCPUs (AMD EPYC).", "Our DFT code, r²SCAN single point with Berry-phase polarisation, 8 runs (10 atoms, 6×6×6 k-mesh, spin-polarised): 45 s to 2.2 min each on 16 vCPUs, summing to 11 min.", "Our DFT code, r²SCAN single point with Berry-phase polarisation, with its SCF unconverged (10 atoms, 6×6×6 k-mesh, spin-polarised): 63 s on 16 vCPUs (AMD EPYC).", "Our DFT code, HSE06 single point (10 atoms, 4×4×4 k-mesh, spin-polarised): 17 s on 16 vCPUs (AMD EPYC).", "Our DFT code, HSE06 DFPT permittivity and Born charges with their ground state (10 atoms, 4×4×4 k-mesh, spin-polarised): 3.2 min on 32 vCPUs (Intel Xeon).", "Our DFT code, PBEsol+U single point (10 atoms, 4×4×4 k-mesh, spin-polarised): 7 s on 4 vCPUs (AMD EPYC).", "Our DFT code, PBEsol+U search for the lowest filling of the orbitals, 2 runs (10 atoms, 16 k-points, spin-polarised, light settings): 2 to 12 s each on 4 vCPUs (AMD EPYC).", "Our DFT code, PBEsol+U single point, 3 runs (10 atoms, spin-polarised): from 4 s (50 k-points, light settings) to 5 s (4×4×4 k-mesh) on 4 vCPUs (AMD EPYC), summing to 13 s.", "Our DFT code, PBEsol+U relaxation (10 atoms, 4×4×4 k-mesh, spin-polarised, 6 steps): 11 s on 4 vCPUs (AMD EPYC).", "Our DFT code, PBEsol+U relaxation (10 atoms, 7×7×7 k-mesh, spin-polarised, 2 steps): 6 s on 16 vCPUs (AMD EPYC).", "Our DFT code, PBEsol+U single point with band energies, 2 runs (10 atoms, 7×7×7 k-mesh, spin-polarised): 10 s (bands at 20 k-points) and 13 s (bands at 61 k-points) on 4 vCPUs (AMD EPYC).", "Our DFT code, PBEsol+U DFPT Γ-point phonons, permittivity and Born charges with their ground state (10 atoms, 4×4×4 k-mesh, 4×4×4 k-mesh for the field's response in a reduced basis, spin-polarised): 2.4 min on 16 vCPUs (Intel Xeon).", "Together these used 7.1 vCPU-hours."]}}